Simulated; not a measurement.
{"material": "amorphous SiO₂/largely crystalline HfO₂ with an oxide layer of 75% Rb and 25% Ti", "family": "dipole layers between amorphous silica and largely crystalline hafnia", "design": {"dopant": "Ti", "codopant": "Rb", "share": 75}, "added_cations_1e14_per_cm2": {"Rb": 5.44, "Ti": 1.81}, "method": "Learned potentials made this structure. NEP89 quenched the two films, and PET-MAD relaxed them, and then, with every mass set to 25 u, melted the middle of the stack at 5000 K, held it at 3200 K for 4.5 ps, cooled it to 1400 K in 9 ps and then to 100 K, and relaxed it. r²SCAN at 500 eV (PAW, Γ point, dipole correction) then relaxed it for up to 12 steps, towards 0.12 eV/Å. Atoms tagged 0 stayed where the potentials put them, and those tagged 2 moved as one body. The undoped stacks' and crystalline oxides' values were calculated beforehand in the DFT code, with the same PAW files. A threshold shift is the vacuum step of a blank, which is the same stack with a layer of HfO₂, less this stack's.", "check_against_measurements": "This method missed its check: for six elements, differences between mean shifts were 0.32 V off, where 0.25 was allowed and predicting no change gives 0.44. That supports a large change's direction, and not its size. The other quantities are unchecked. No measured shift was compared for Rb. Measured with Ti alone, in other stacks: about +0.25 V for 1 nm of its oxide (Maeng et al., Applied Physics Letters 96, 082905, 2010).", "limits": "There is no silicon channel, gate metal or fixed charge, and the layer was put at the interface by hand. The potentials have no explicit long-range electrostatics. PET-MAD's energies favour large dipoles more than r²SCAN's do, so it probably exaggerates differences between layers. The slab's free faces can set its gap. The melt's height is fixed by an assumed volume for each oxide, which the added thickness mostly repeats.", "note": "This is one small glass. Its step scatters from glass to glass by 0.6 to 1.2 V, depending on the layer, so only the mean of many is a prediction. A state's shares are as the DFT code divides it among the atoms, and another division would give other shares.", "zero_of_the_shifts": "The blank only adds HfO₂ to HfO₂, which should shift nothing, yet its vacuum step lies 0.26 ± 0.05 V from that of the stack with no layer, for an unknown cause. So the zero of these shifts is unsure by about that much, and those from the blank were mostly more negative than the measured ones.", "threshold_shift_of_all_cells_V": {"mean": -1.564, "standard_error": 0.106, "cells": 126, "mean_from_the_stack_with_no_layer": -1.302}, "r2SCAN": {"vacuum_step_hafnia_less_silica_eV": 1.253, "slab_gap_eV": 2.954, "highest_filled_state_shares": {"O": 0.95, "Si": 0.0, "Hf": 0.05, "Rb": 0.0, "Ti": 0.0}, "lowest_empty_state_shares": {"O": 0.22, "Si": 0.02, "Hf": 0.01, "Rb": 0.01, "Ti": 0.74}, "threshold_shift_V": -2.592, "largest_force_left_eV_per_angstrom": 0.094, "dopants": {"Rb": {"effective_coordination_number": 5.97, "oxygen_bond_angstrom": 2.927, "share_of_its_oxygens_on_Si": 0.75, "share_of_its_oxygens_on_Hf": 0.38}, "Ti": {"effective_coordination_number": 3.66, "oxygen_bond_angstrom": 1.807, "share_of_its_oxygens_on_Si": 0.57, "share_of_its_oxygens_on_Hf": 0.14}}, "Si_O_Si_bridges": 42, "oxygens_on_one_Si": 12, "O_O_bonds": 0}, "structure_from_the_learned_potentials": {"cell_angstrom": [10.5, 10.5, 30.0], "elements": "O Si O O O O Si O O O Si O O O Si O O Si O Si O Si O O O Si O Si Si O Si Si O O O O Si O O O O O Si O O O O O Si Si Si Si O O O O O O O O Si O O Si Si Si O O Si O Si O Hf O O O Hf Hf Hf O O O Hf Hf O O O Hf Hf O O Hf O O O O Hf O O Hf Hf Hf O O O O O O Hf O Hf O O O O O Hf O Hf Hf O Hf O Hf O O O O O O Hf O Hf O O O O O Hf Hf O O O O O Rb Rb Ti O O O Rb Rb Rb O O Ti O Rb", "tags": "101011110110010110111010100010111101110000100001001010100100000101101100222222211122122112121111122112221122211121212121212121212211221212111211111111111111111", "positions_angstrom": [[8.615, 2.306, 13.331], [9.276, 6.598, 9.108], [9.913, 0.07, 12.631], [2.996, 5.014, 5.392], [0.613, 1.754, 10.996], [8.099, 6.922, 12.916], [2.961, 3.457, 17.163], [5.056, 0.724, 14.621], [1.563, 6.036, 7.122], [8.836, 6.264, 10.595], [3.6, 1.369, 14.943], [9.256, 2.443, 7.676], [2.486, 1.594, 9.116], [3.724, 2.478, 16.12], [8.118, 1.306, 7.565], [0.264, 6.972, 12.443], [4.808, 3.202, 11.948], [5.619, 5.34, 8.663], [3.566, 0.866, 11.394], [3.115, 9.883, 10.814], [0.711, 6.088, 17.282], [3.418, 9.474, 7.646], [3.018, 2.132, 13.589], [8.483, 7.932, 8.59], [8.652, 2.688, 10.736], [4.455, 5.193, 6.094], [5.246, 6.572, 5.732], [1.819, 4.564, 6.459], [8.507, 3.461, 12.169], [4.248, 5.209, 7.752], [8.447, 0.682, 13.099], [1.511, 2.601, 9.972], [2.934, 4.935, 16.459], [2.48, 3.333, 11.075], [0.328, 7.123, 9.055], [5.211, 5.774, 12.811], [0.144, 0.218, 11.168], [9.411, 0.136, 10.081], [0.644, 3.569, 8.963], [4.739, 2.2, 7.809], [10.146, 8.079, 6.681], [4.772, 8.794, 7.07], [9.404, 6.273, 12.172], [6.522, 4.073, 8.143], [7.016, 1.912, 6.531], [3.622, 9.763, 9.248], [6.17, 6.789, 8.19], [7.478, 0.573, 11.728], [5.922, 2.996, 7.052], [5.887, 7.631, 6.817], [8.17, 1.181, 10.362], [8.675, 8.676, 7.165], [7.88, 10.458, 14.401], [8.685, 10.321, 7.213], [1.45, 3.01, 17.521], [0.257, 4.085, 6.356], [2.465, 3.141, 6.98], [2.797, 7.601, 16.423], [2.119, 8.528, 7.499], [7.323, 1.287, 8.98], [10.026, 3.853, 7.809], [3.101, 0.407, 6.913], [5.366, 3.873, 5.792], [5.581, 4.605, 11.783], [0.922, 7.451, 7.561], [2.35, 6.277, 17.234], [7.102, 4.217, 12.095], [9.201, 5.213, 8.21], [3.446, 2.342, 12.031], [5.388, 5.246, 10.254], [3.167, 1.871, 7.66], [7.318, 8.254, 6.327], [9.749, 2.493, 23.079], [8.394, 9.497, 24.54], [3.143, 5.993, 24.549], [8.394, 5.993, 24.541], [9.762, 5.992, 23.072], [7.092, 4.24, 24.178], [9.762, 9.494, 23.07], [9.007, 5.981, 20.785], [4.043, 5.994, 20.992], [0.737, 9.017, 17.422], [1.847, 7.743, 24.179], [7.099, 7.744, 24.17], [2.985, 6.176, 18.744], [8.335, 0.757, 22.589], [5.944, 2.495, 24.607], [0.416, 2.565, 19.229], [8.035, 7.924, 20.456], [3.086, 4.236, 22.598], [1.871, 0.378, 18.672], [1.839, 0.745, 24.186], [9.473, 4.103, 18.815], [7.028, 9.708, 20.654], [7.039, 2.403, 20.896], [9.488, 9.495, 20.953], [0.368, 9.444, 19.378], [0.691, 2.493, 24.609], [5.614, 4.241, 22.794], [5.684, 2.456, 19.377], [3.068, 4.302, 20.367], [4.509, 5.994, 23.077], [0.366, 4.241, 22.796], [5.954, 5.998, 24.599], [3.794, 8.742, 18.625], [9.569, 2.552, 20.927], [3.098, 7.745, 22.595], [5.613, 0.747, 22.794], [4.497, 2.495, 23.086], [6.094, 9.598, 16.912], [3.036, 0.649, 20.402], [4.401, 9.458, 20.932], [5.955, 9.492, 24.6], [4.364, 2.609, 20.937], [5.624, 7.745, 22.783], [9.827, 0.793, 19.075], [7.092, 0.746, 24.178], [1.155, 4.637, 20.015], [4.509, 9.495, 23.078], [2.568, 9.552, 17.196], [3.135, 2.496, 24.567], [3.109, 7.775, 20.346], [8.336, 4.234, 22.59], [8.179, 4.076, 20.426], [0.702, 5.997, 24.603], [3.89, 3.556, 18.533], [3.143, 9.496, 24.551], [1.915, 2.353, 20.496], [0.365, 0.748, 22.795], [3.084, 0.757, 22.6], [5.706, 9.628, 19.054], [4.456, 0.812, 18.953], [1.841, 4.24, 24.185], [8.386, 2.495, 24.558], [9.31, 7.849, 18.907], [0.376, 7.744, 22.786], [6.459, 7.71, 19.315], [8.349, 7.746, 22.585], [8.265, 0.795, 20.443], [10.464, 6.045, 19.154], [1.856, 9.554, 20.773], [0.701, 9.491, 24.602], [6.655, 4.217, 19.164], [2.696, 0.144, 15.495], [1.131, 7.449, 19.959], [9.158, 8.09, 16.032], [6.33, 8.407, 10.89], [6.207, 9.906, 15.18], [9.562, 4.626, 12.516], [6.963, 0.934, 18.827], [7.186, 5.743, 15.249], [5.568, 6.058, 17.441], [9.796, 4.091, 15.691], [2.434, 6.291, 10.899], [5.98, 8.283, 14.419], [3.719, 8.687, 11.612], [6.587, 6.589, 13.916], [1.429, 9.798, 10.91], [2.153, 8.335, 13.798]]}, "structure_after_r2SCAN": {"cell_angstrom": [10.5, 10.5, 30.0], "elements": "O Si O O O O Si O O O Si O O O Si O O Si O Si O Si O O O Si O Si Si O Si Si O O O O Si O O O O O Si O O O O O Si Si Si Si O O O O O O O O Si O O Si Si Si O O Si O Si O Hf O O O Hf Hf Hf O O O Hf Hf O O O Hf Hf O O Hf O O O O Hf O O Hf Hf Hf O O O O O O Hf O Hf O O O O O Hf O Hf Hf O Hf O Hf O O O O O O Hf O Hf O O O O O Hf Hf O O O O O Rb Rb Ti O O O Rb Rb Rb O O Ti O Rb", "tags": "101011110110010110111010100010111101110000100001001010100100000101101100222222211122122112121111122112221122211121212121212121212211221212111211111111111111111", "positions_angstrom": [[8.642, 2.4, 13.286], [9.276, 6.598, 9.108], [9.924, 0.152, 12.621], [2.996, 5.014, 5.392], [0.666, 1.848, 11.043], [8.003, 6.971, 12.884], [2.779, 3.812, 16.97], [4.976, 1.0, 14.516], [1.563, 6.036, 7.122], [8.762, 6.29, 10.568], [3.517, 1.653, 14.842], [9.256, 2.443, 7.676], [2.486, 1.594, 9.116], [3.59, 2.827, 15.948], [8.118, 1.306, 7.565], [0.144, 7.155, 12.357], [4.893, 3.208, 11.87], [5.619, 5.34, 8.663], [3.6, 0.928, 11.344], [3.123, 9.938, 10.816], [0.489, 6.446, 17.069], [3.418, 9.474, 7.646], [2.945, 2.342, 13.449], [8.483, 7.932, 8.59], [8.658, 2.778, 10.691], [4.455, 5.193, 6.094], [5.246, 6.572, 5.732], [1.819, 4.564, 6.459], [8.537, 3.553, 12.132], [4.248, 5.209, 7.752], [8.456, 0.78, 13.083], [1.544, 2.641, 9.961], [2.726, 5.278, 16.238], [2.571, 3.418, 10.951], [0.328, 7.123, 9.055], [5.153, 5.806, 12.771], [0.168, 0.315, 11.17], [9.464, 0.254, 10.053], [0.644, 3.569, 8.963], [4.739, 2.2, 7.809], [10.146, 8.079, 6.681], [4.772, 8.794, 7.07], [9.324, 6.366, 12.148], [6.522, 4.073, 8.143], [7.016, 1.912, 6.531], [3.622, 9.763, 9.248], [6.17, 6.789, 8.19], [7.506, 0.65, 11.702], [5.922, 2.996, 7.052], [5.887, 7.631, 6.817], [8.194, 1.259, 10.35], [8.675, 8.676, 7.165], [7.833, 10.576, 14.356], [8.685, 10.321, 7.213], [1.271, 3.352, 17.315], [0.257, 4.085, 6.356], [2.465, 3.141, 6.98], [2.605, 7.934, 16.22], [2.119, 8.528, 7.499], [7.323, 1.287, 8.98], [10.026, 3.853, 7.809], [3.101, 0.407, 6.913], [5.366, 3.873, 5.792], [5.603, 4.646, 11.774], [0.922, 7.451, 7.561], [2.129, 6.614, 17.024], [7.129, 4.301, 12.084], [9.201, 5.213, 8.21], [3.492, 2.422, 11.941], [5.398, 5.278, 10.242], [3.167, 1.871, 7.66], [7.318, 8.254, 6.327], [9.549, 2.922, 22.877], [8.194, 9.926, 24.337], [2.943, 6.422, 24.347], [8.194, 6.422, 24.339], [9.562, 6.421, 22.87], [6.892, 4.669, 23.976], [9.561, 9.923, 22.868], [8.835, 6.396, 20.58], [3.862, 6.407, 20.781], [0.56, 9.379, 17.22], [1.647, 8.172, 23.977], [6.899, 8.172, 23.968], [2.74, 6.528, 18.538], [8.135, 1.186, 22.387], [5.744, 2.924, 24.405], [0.223, 3.007, 19.057], [7.874, 8.342, 20.274], [2.885, 4.664, 22.396], [1.727, 0.721, 18.466], [1.639, 1.174, 23.984], [9.278, 4.527, 18.614], [6.846, 10.124, 20.496], [6.846, 2.813, 20.679], [9.303, 9.922, 20.74], [0.186, 9.859, 19.178], [0.491, 2.922, 24.406], [5.414, 4.67, 22.592], [5.502, 2.855, 19.17], [2.881, 4.708, 20.179], [4.309, 6.422, 22.874], [0.166, 4.67, 22.594], [5.754, 6.427, 24.397], [3.641, 9.084, 18.441], [9.368, 2.981, 20.719], [2.898, 8.174, 22.393], [5.413, 1.176, 22.592], [4.297, 2.924, 22.884], [5.941, 9.872, 16.745], [2.851, 1.058, 20.208], [4.214, 9.871, 20.724], [5.755, 9.921, 24.398], [4.178, 3.034, 20.724], [5.424, 8.174, 22.58], [9.665, 1.222, 18.879], [6.892, 1.175, 23.976], [0.96, 5.023, 19.832], [4.309, 9.924, 22.876], [2.4, 9.879, 17.041], [2.935, 2.925, 24.365], [2.908, 8.175, 20.172], [8.136, 4.663, 22.388], [7.975, 4.495, 20.225], [0.502, 6.426, 24.401], [3.698, 3.943, 18.33], [2.943, 9.925, 24.348], [1.732, 2.755, 20.281], [0.165, 1.176, 22.593], [2.884, 1.186, 22.398], [5.524, 10.021, 18.938], [4.278, 1.202, 18.757], [1.641, 4.669, 23.983], [8.186, 2.924, 24.356], [9.138, 8.253, 18.712], [0.176, 8.173, 22.584], [6.295, 8.116, 19.147], [8.149, 8.174, 22.383], [8.082, 1.211, 20.241], [10.295, 6.454, 18.974], [1.665, 9.967, 20.584], [0.501, 9.92, 24.4], [6.468, 4.614, 18.935], [2.57, 0.455, 15.337], [0.947, 7.857, 19.78], [8.984, 8.307, 15.947], [6.316, 8.494, 10.957], [6.077, 10.116, 15.047], [9.581, 4.73, 12.465], [6.788, 1.317, 18.621], [7.011, 5.927, 15.236], [5.319, 6.498, 17.338], [9.432, 4.289, 15.744], [2.431, 6.337, 11.203], [5.876, 8.465, 14.276], [3.701, 8.763, 11.662], [6.452, 6.738, 13.885], [1.44, 9.887, 10.886], [1.808, 8.719, 13.74]]}, "run_times": ["melt and quench of 2 cells with the learned potential PET-MAD, 64 runs (159 atoms): 2,963 to 5,869 s each on 4 vCPUs (AMD EPYC, Intel Xeon).", "r²SCAN relaxation, 126 runs (159 atoms): 98 to 1,283 s each on 16 vCPUs (AMD EPYC, Intel Xeon).", "HSE06 single point, 4 runs (159 atoms): 597 to 708 s each on 16 vCPUs (AMD EPYC)."]}